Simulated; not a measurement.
{"formula": "ScTe3", "space_group": "Cmcm", "property": "relaxed structure and formation energy", "method": {"name": "r²SCAN+rVV10", "program": "dft", "known_error": "On layered crystals in our tests, it missed measured formation enthalpies by 0.08 eV per atom and volumes by 1.9% on average. Its competing phases and elements may have used one too. Put on one zero, their energies agreed within 0.13 meV per atom in nine of ten, but about one magnetic run in fifty ended in another state."}, "notes": ["A learned potential took the relaxation's first steps, and DFT finished it. No distortion of lower symmetry was looked for, except any that an order of spins or orbitals brings, so the crystal may be unstable against one.", "The values with spin–orbit coupling rest on a further run, with no atom moved. All the others leave it out.", "The hull is built from a list of measured and predicted phases of these elements, in the same method. Most of those were relaxed by a learned potential and then loosely by DFT, which in a few left the potential's cell as it was.", "In our tests the cohesive energies of 22 transition metals missed by 0.4 eV per atom on average, and a compound carries its elements' errors in proportion.", "The states at the Fermi level are averaged over about 0.1 eV.", "A label such as Te1 counts that element's sites, in the structure's order.", "The formation energy is relative to hcp Sc (ferromagnetic in r²SCAN+rVV10, unlike the real metal; the moments lower that metal by about 40 meV per Sc atom) and trigonal Te.", "Our list of phases has no other structure of this formula, so none was compared."], "structure": {"cell": {"a": 4.174, "b": 24.831, "c": 4.322}, "sites": [["Sc", "4c", 0, 0.1715, 0.25], ["Te", "4c", 0, 0.2925, 0.25], ["Te", "4c", 0, 0.5753, 0.25], ["Te", "4c", 0, 0.9247, 0.25]], "relaxed_in": "r²SCAN+rVV10", "before_relaxation": {"source": "a guess, made by putting other elements into another crystal's structure, and relaxing or resizing it with learned potentials", "space_group": "Cmcm", "cell": {"a": 4.266, "b": 25.582, "c": 4.267}, "sites": [["Sc", "4c", 0, 0.1726, 0.25], ["Te", "4c", 0, 0.2909, 0.25], ["Te", "4c", 0, 0.5797, 0.25], ["Te", "4c", 0, 0.9204, 0.25]]}}, "values": {"formation_energy_eV_per_atom": -0.812, "energy_above_hull_meV_per_atom": 89, "cohesive_energy_eV_per_atom": 3.74, "band_gap_eV": 0.0, "states_at_fermi_level_per_eV_per_atom": 0.23, "unenhanced_sommerfeld_coefficient_mJ_per_K2_per_mol_of_atoms": 0.55, "density_g_per_cm3": 6.34, "volume_Å3_per_atom": 28.0, "magnetic_order": "none", "formation_energy_with_spin_orbit_eV_per_atom": -0.805, "band_gap_with_spin_orbit_eV": 0.0, "states_at_fermi_level_with_spin_orbit_per_eV_per_atom": 0.25, "dimensions_of_bonding": 2, "is_polar": false, "nearest_neighbours_Å": {"Te–Te": 3.0, "Sc–Te": 3.01}, "neighbours": {"Sc": "9 Te at 3.01 to 3.22 Å", "Te1": "5 Sc (1 at 3.01 and 4 at 3.13 Å)", "Te2": "4 Te at 3.00 Å and 2 Sc at 3.17 Å", "Te3": "4 Te at 3.00 Å and 2 Sc at 3.22 Å"}, "lowest_mixture_of_other_formulas": [{"formula": "Sc2Te3", "space_group": "Fddd", "share_of_atoms": 0.625, "formation_energy_eV_per_atom": -1.442, "structure_is_from": "the Materials Project"}, {"formula": "Te", "share_of_atoms": 0.375}], "energy_above_that_mixture_meV_per_atom": 89}, "notes_on_the_results": {"notes": ["Through its 9 Te, Sc shares faces with 4 Sc, edges with 4 Sc, and corners with 4 Sc.", "The strongest bonds, judged by their lengths, form layers, and the shortest contact between those is Te–Te at 4.28 Å.", "No lower state came from starting with parallel spins."]}, "run_times": {"relaxation_and_ground_state": ["The learned potential PET-MAD, first guess at the structure, which DFT may not use (8 atoms): 10 s on 4 vCPUs (AMD EPYC).", "r²SCAN+rVV10 single point, 2 runs (8 atoms): 10 s (243 k-points, light settings) and 15 s (42 k-points, spin-polarised) on 4 vCPUs (AMD EPYC).", "r²SCAN+rVV10 single point, 2 runs (8 atoms, 243 k-points, spin-polarised, light settings): 6 to 7 s each on 16 vCPUs (AMD EPYC).", "r²SCAN+rVV10 relaxation, 2 runs (8 atoms, 7 steps): 15 s (243 k-points) and 22 s (480 k-points) on 16 vCPUs (AMD EPYC).", "r²SCAN+rVV10 single point with band energies (8 atoms, 200 k-points, bands at 179 k-points): 11 s on 16 vCPUs (AMD EPYC).", "r²SCAN+rVV10 single point with density of states (8 atoms, 100 k-points, 800-point k-mesh for the density of states): 10 s on 16 vCPUs (AMD EPYC).", "r²SCAN+rVV10+SOC single point with density of states (8 atoms, 100 k-points, 800-point k-mesh for the density of states): 24 s on 16 vCPUs (AMD EPYC).", "Together these used 28 vCPU-minutes."]}}